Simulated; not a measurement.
{"formula": "Cs2AgTaSe4", "space_group": "Fddd", "property": "orbital make-up of the electronic states", "method": {"name": "r²SCAN+rVV10, with Löwdin's projections of the states", "program": "our DFT code", "known_error": "In our tests on 61 crystals, our DFT code and VASP agreed within 0.05 eV on a centre and 1 point on a share nine times in ten, but another choice of orbitals often changes a share by 10 to 60% of itself, and typically moves a centre by 0.1 eV, or by 0.3 for an early metal's d and 0.7 for a metal's p."}, "notes": ["Our DFT code projects the states on free atoms' orbitals, made orthogonal by Löwdin's method, and our own script averages over energy, so counts and shares are approximate.", "A shell's centre is the mean energy of the middle 80% of its filled states, over all its element's atoms, and its marks are the means around their 10% and 90% points. Its count includes its share of the bonds, so a formally empty shell has one too.", "Energies are from the valence-band top, and states are counted down to −12 eV, or −17 for Cs 5p, Ta 5d and Se 4p. A shell may have gaps between its marks, so its centre is a mean and needn't be a level. Weight in a distant band can pull a mark far out, and the centre too.", "The shares of the highest filled and the lowest empty state are means over any states that are degenerate with them. Those within 0.3 eV can differ, since a flatter band nearby can outweigh that state.", "The rest of the states lies in shells that aren't named, such as most elements' outer s, or in no orbital, as between the atoms. Most metals' empty p shells aren't projected on, so their neighbours' counts and shares take in part of that weight.", "The empty d shell of Cs isn't projected on, so the other atoms' shares take in part of that weight.", "These states are calculated without spin–orbit coupling, which would split Cs 5p, Se 4p and Ta 5d.", "The remaining notes are on the crystal's structure and ground state.", "r²SCAN+rVV10 puts Cu's and Ag's filled d levels too high, so such a compound's gap is typically 0.6 to 1.1 eV too narrow, and can close."], "values": {"filled_shells": {"Cs 5p": {"electrons_per_atom": 6.0, "centre_eV": -7.96, "lower_mark_eV": -8.1, "upper_mark_eV": -7.8}, "Ag 4d": {"electrons_per_atom": 9.8, "centre_eV": -3.51, "lower_mark_eV": -4.2, "upper_mark_eV": -1.4}, "Ta 5d": {"electrons_per_atom": 3.8, "centre_eV": null, "lower_mark_eV": null, "upper_mark_eV": -1.6}, "Se 4p": {"electrons_per_atom": 4.7, "centre_eV": -1.88, "lower_mark_eV": -3.7, "upper_mark_eV": -0.4}}, "shares_within_0.3_eV_of_the_valence_band_top_percent": {"Se 4p": 84, "Ag 4d": 13, "Ta 5d": 1, "the rest": 3}, "shares_within_0.3_eV_of_the_conduction_band_bottom_percent": {"Ta 5d": 57, "Se 4p": 28, "Ag 4d": 2, "the rest": 14}, "shares_of_the_highest_filled_state_percent": {"Se 4p": 85, "Ag 4d": 13, "the rest": 2}, "shares_of_the_lowest_empty_state_percent": {"Ta 5d": 56, "Se 4p": 21, "Ag 4d": 1, "the rest": 22}}, "structure": {"origin_choice": 2, "cell": {"a": 6.113, "b": 14.414, "c": 25.081}, "sites": [["Cs", "16g", 0.125, 0.125, 0.4442], ["Ag", "8a", 0.125, 0.125, 0.125], ["Ta", "8b", 0.125, 0.125, 0.625], ["Se", "32h", 0.0949, 0.2764, 0.9315]], "relaxed_in": "r²SCAN+rVV10", "starting_structure": "a calculated one, made by putting other elements into a structure from the Materials Project or the Crystallography Open Database and relaxing it with the learned potential PET-OMat"}, "ground_state": {"method": "r²SCAN+rVV10", "program": "our DFT code", "energy_above_hull_meV_per_atom": 0, "magnetic_order": "none"}, "notes_on_the_results": {"notes": ["Part of Ta 5d lies far down, among the s bands, which pull its lower mark down to −7.9 eV, and can pull its centre too, which comes out at −2.45 eV, so neither is given as a value.", "The highest energy at which Cs 5p holds most of the states is −7.81 eV, and the next band begins 3.05 eV above that.", "The remaining notes are on the crystal's structure and ground state.", "An estimate puts this formula's other structure higher. It rests on a stored DFT result in our DFT code's r²SCAN, shifted by a fit to the scale of our DFT code's r²SCAN+rVV10. Only the shift depends on a structure that a learned potential relaxed."]}, "run_times": {"this_property": ["Our DFT code, r²SCAN+rVV10 single point with density of states (16 atoms, 5×5×5 k-mesh, 10×10×10 k-mesh for the density of states): 2.0 min on 16 vCPUs (Intel Xeon)."]}}